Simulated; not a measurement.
{"series": "Capture at the (+1/0) level of defects on a site of Si in hafnon, HfSiO₄", "what_changes": "the atom that is put in", "about": "These values are gathered from the members' own records, and the series may have further members that aren't given here. A pair of members is compared in the methods that have both. The methods disagree on it if two put it in opposite orders, each by more than any stated margin, and it's otherwise too close to tell if one is within that margin. Signs are counted likewise. A percentage is null where the mean size is within the margin. Agreement between methods doesn't show that they're right.", "quantities": [{"quantity": "the level above the valence band, in eV", "methods_and_checks": ["DFT, in supercells of 120 to 224 sites, with the screened hybrid HSE06, r²SCAN with 1/ε∞ of exact exchange (DD-r²SCAN), the middle-range hybrid HISS and plain r²SCAN. Each has its own band edges and its own curves, along the line between the two charges' minima. A small v is a vacancy. HSE06's levels passed their lab check, missing 55 measured ones, mostly in Si, Ge and GaN, by 0.13 eV on average (10% of the gap), while HISS's and r²SCAN's failed it. HSE06's differences within a host missed by 0.14 eV, nearly their own mean size, its only three in oxides were about 0.4 eV too shallow, and no gate oxide or silicon nitride was checked."], "members": [{"member": "v_Si", "note": "Its own record has further notes. Its +1 is a form that was reached from a neighbouring charge, 1.54 eV (21% of the gap) under the search's, and other members may have such a form uncounted. The search for starts, in HSE06 or r²SCAN, met a state well under its own lowest v_Si(+1), at this charge or another, in which the host had rearranged further or another defect had formed. That state wasn't taken as a start. The search for starts, in HSE06 or r²SCAN, met a state well under its own lowest v_Si(0), at this charge or another, in which the host had rearranged further or another defect had formed. That state wasn't taken as a start.", "HSE06": 1.6, "DD-r²SCAN": 2.47, "HISS": 2.31}, {"member": "B_Si", "note": "Its own record has further notes. It's outside the gap in r²SCAN. The search for starts, in HSE06 or r²SCAN, met a state well under its own lowest B_Si(+1), at this charge or another, in which the host had rearranged further or another defect had formed. That state wasn't taken as a start.", "HSE06": 0.66, "HISS": 1.22, "r²SCAN": -0.08}, {"member": "Al_Si", "note": "Its own record has further notes. The search for starts, in HSE06 or r²SCAN, met a state well under its own lowest Al_Si(+1), at this charge or another, in which the host had rearranged further or another defect had formed. That state wasn't taken as a start. The search for starts, in HSE06 or r²SCAN, met a state well under its own lowest Al_Si(0), at this charge or another, in which the host had rearranged further or another defect had formed. That state wasn't taken as a start.", "HSE06": 0.21, "DD-r²SCAN": 0.98, "HISS": 0.77}, {"member": "P_Si", "note": "0 is never the stable charge. Its own record has further notes.", "HSE06": 6.68, "DD-r²SCAN": 7.52, "HISS": 7.54, "r²SCAN": 5.7}], "agreement": {"margin": 0.03, "all methods": {"on_each_member's_sign": {"agree": 3, "disagree": 1}, "on_each_pair's_order": {"agree": 6, "disagree": 0}}, "HISS against HSE06": {"on_each_member's_sign": {"agree": 4, "disagree": 0}, "on_each_pair's_order": {"agree": 6, "disagree": 0}, "mean_difference": 0.673, "mean_absolute_difference_as_percent_of_the_mean_size": 29.4, "mean_absolute_difference_in_changes_between_members_as_percent_of_their_mean_size": 5.2}, "DD-r²SCAN against HSE06": {"on_each_member's_sign": {"agree": 3, "disagree": 0}, "on_each_pair's_order": {"agree": 3, "disagree": 0}, "mean_difference": 0.827, "mean_absolute_difference_as_percent_of_the_mean_size": 29.2, "mean_absolute_difference_in_changes_between_members_as_percent_of_their_mean_size": 1.5}, "r²SCAN against HSE06": {"on_each_member's_sign": {"agree": 1, "disagree": 1}, "on_each_pair's_order": {"agree": 1, "disagree": 0}, "mean_difference": -0.86, "mean_absolute_difference_as_percent_of_the_mean_size": 23.4, "mean_absolute_difference_in_changes_between_members_as_percent_of_their_mean_size": 4.0}}}, {"quantity": "the mean of the two charges' relaxation energies, in eV", "methods_and_checks": ["DFT, in supercells of 120 to 224 sites, with the screened hybrid HSE06, r²SCAN with 1/ε∞ of exact exchange (DD-r²SCAN), the middle-range hybrid HISS and plain r²SCAN. Each has its own band edges and its own curves, along the line between the two charges' minima. A small v is a vacancy. These missed their lab check: 20 in HSE06, mostly in GaN, were too large by 0.17 eV on average (53% of their mean), as an offset and not a factor, though changes within a host were good to 28%."], "members": [{"member": "v_Si", "note": "Its own record has further notes. Its +1 is a form that was reached from a neighbouring charge, 1.54 eV (21% of the gap) under the search's, and other members may have such a form uncounted.", "HSE06": 1.4, "DD-r²SCAN": 1.61, "HISS": 1.69}, {"member": "B_Si", "note": "Its own record has further notes. HSE06's and r²SCAN's rest on an extended curve.", "HSE06": 1.16, "HISS": 1.62}, {"member": "Al_Si", "note": "Its own record has further notes. HSE06's, DD-r²SCAN's and HISS's rest on an extended curve.", "HSE06": 0.96, "DD-r²SCAN": 1.28, "HISS": 1.39}, {"member": "P_Si", "note": "0 is never the stable charge. Its own record has further notes. HSE06's, DD-r²SCAN's, HISS's and r²SCAN's rest on an extended curve.", "HSE06": 3.07, "r²SCAN": 2.83}]}, {"quantity": "the classical barrier to capturing a hole, in eV, where the level is in the gap and the curves give one under 2.5", "methods_and_checks": ["DFT, in supercells of 120 to 224 sites, with the screened hybrid HSE06, r²SCAN with 1/ε∞ of exact exchange (DD-r²SCAN), the middle-range hybrid HISS and plain r²SCAN. Each has its own band edges and its own curves, along the line between the two charges' minima. A small v is a vacancy. These missed their lab check: half of 16 in HSE06 were 0.12 to 2.3 eV where the measured activation energy is under 0.09, so a high one doesn't show that the real capture is slow."], "members": [{"member": "v_Si", "note": "Its own record has further notes. Its +1 is a form that was reached from a neighbouring charge, 1.54 eV (21% of the gap) under the search's, and other members may have such a form uncounted. HSE06's, DD-r²SCAN's and HISS's rest on an extended curve.", "HSE06": 0.0, "HISS": 0.06}, {"member": "B_Si", "note": "Its own record has further notes. HSE06's and HISS's rest on an extended curve.", "HSE06": 0.05, "HISS": 0.03}, {"member": "Al_Si", "note": "Its own record has further notes. HSE06's, DD-r²SCAN's and HISS's rest on an extended curve.", "DD-r²SCAN": 0.02, "HISS": 0.07}, {"member": "P_Si", "note": "0 is never the stable charge. Its own record has further notes."}]}]}